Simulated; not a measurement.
{"capacitor": "A film of wurtzite Al₀.₇₅Y₀.₂₅N (0001), 8 cation planes thick, at the polar bulk's lattice, between Ta-ended TaN(111) electrodes", "model": "It's a periodic stack at 0 K, which starts as one domain with abrupt, coherent interfaces, though the search may move their outermost anions. One slab of the electrode joins the film's top to the next image's bottom, which shorts the capacitor. The cell's area is 37.3 Å², each plane has 4 of the film's cations, and the electrodes are strained onto it. The alloy is one ordered arrangement, with the same composition in every layer, and its rarer cations in zigzag chains of neighbours across the film, so its gap can differ from a random alloy's. Unless a change is named, the film starts stoichiometric, in whole bilayers. Polarisation is counted from the flat, layered form's, so it points to the metal-polar face.", "method": "Plane-wave PAW DFT in VASP 6.6.1 at 520 eV, with 4 irreducible k-points, Gaussian smearing of 0.15 eV and no spin. For each face the learned potential PET-MAD proposed structures, from a basin-hopping search of the registry and the outermost atoms' places, at one orientation of the electrode. Where it found several low ones, they were ranked by three DFT steps each, in a film of 6 cation planes whose middle was held as in the bulk. The whole stack's atoms and its third cell vector were then relaxed in r²SCAN+rVV10, with PET-MAD proposing the steps. Every other method is a single point on that structure. A barrier is the distance from the Fermi level to the film's band edge, extrapolated to its outermost cations along the straight line of the electrostatic potential at its middle's atoms, whose slope is the field. In a polar (001) fluorite that line is fitted with a tail from each face, which falls to 31% a plane, so its field is the one that the middle would have without the faces' distortions. r²SCAN+rVV10's edges are those of a crystal that repeats the film's middle, on a Γ-centred mesh and without spin–orbit coupling. Each other method's edges are those, moved by its difference from r²SCAN+rVV10 in the bulk. r²SCAN+rVV10, PBEsol, LDA and RPBE, whose gaps are too small, are each self-consistent in the whole stack, as is TASK, whose gap is wider. The values with HSE06's edges keep r²SCAN+rVV10's potential and Fermi level in the stack. The polarisation is the Berry phase of the crystal that repeats the middle, and the displacement field adds the electrons' response to the film's field, by PBEsol's optical permittivity. A layer's offset is null where it lacks a fifth or more of the bulk's anions. A contact is a pair within 1.2 times the sum of its covalent radii, and isn't a bond where anions lie between two metals.", "known_errors": "These ideal interfaces miss our marks against measured ones, which are rough, oxidised and full of defects. Our 52 barriers with HSE06's edges are a mean of 0.6 eV (28%) off, counting three that we couldn't calculate as wholly wrong, and their changes between electrodes 0.47 eV (94%), with 71% of signs right. In GaN the Fermi level always came out too near the valence band, by up to 1.2 eV. In our own tests, HSE06 in the whole stack differed from its edges alone by a mean of 0.15 eV, and by up to 0.7 (25%). An electrode twice as thick moved two stacks' barriers by up to 0.07 eV (3%), and Quantum ESPRESSO matched VASP's PBEsol barriers to a mean of 0.01 eV (under 1%). The barriers' changes on switching also miss our mark. Eight are a mean of 0.7 eV (130%) from measured ones, which is worse than guessing no change. SrRuO₃'s screening length on BaTiO₃ is 2.1 and 3.4 times two measured ones. An electrode twice as thick moved two stacks' changes by 0.05 eV (14 and 10%). Faces of nearly the same energy can have very different barriers, and the search can miss a lower one. Between HfO₂, Hf₀.₅Zr₀.₅O₂ and ZrO₂ on one electrode, beyond the usual shift between those films, 30% of the barriers differed by over 0.25 eV (14% of their mean), and the worst by 2.5 eV, which can reverse the change on switching. So such a difference may come from the face that was found, and not from the film or electrode.", "numerical_checks": "The relaxation took 9 DFT points, and left a largest force of 0.021 eV/Å. A single point with spin ended with no moment over 0.05 µB. A finer k-mesh moves PBEsol's barriers by up to 0.018 eV (0.7% of its gap), and the voltage across the film from 0.371 to 0.361 V (by 3%).", "doubts": ["The electrode is strained by up to 7.8%."], "the_film's_bulk": {"lattice": "stress-free", "atoms_in_its_cell": 16, "that_cell's_r²SCAN+rVV10_edges_A": [6.498, 6.688, 5.12], "angles_deg": [90.0, 90.0, 121.0], "gaps_eV": {"r²SCAN+rVV10": 3.31, "PBEsol": 2.75, "LDA": 2.81, "RPBE": 2.88, "TASK": 4.33, "HSE06": 4.06}, "the_polar_phase's_r²SCAN+rVV10_polarisation_across_the_film_uC_per_cm2": 114.9, "its_PBEsol_optical_permittivity": 5.39}, "the_electrodes": {"crystal": "rock-salt TaN", "face": "Ta-ended TaN(111)", "r²SCAN+rVV10_bulk_a_b_c_A": [4.387, 4.387, 4.387], "principal_strains_to_fit_the_film_percent": [7.8, 3.7], "atomic_planes": 7, "atoms_in_its_first_plane": {"Ta": 4}}, "on_switching": {"about": "The downward state is the upward one inverted. Each polarity has its own lowest interfaces, so these include any change in their bonding or registry, which a real electrode may not follow. The effective screening length is ε₀ times the barrier's change over the displacement field's, and is negative where that bonding outweighs the imperfect screening.", "either_electrode": {"electron_barrier_with_the_polarisation_pointing_away_less_towards_it_eV": {"r²SCAN+rVV10": -0.39, "PBEsol": -0.37, "LDA": -0.38, "RPBE": -0.39, "TASK": -0.4, "the_methods_agree_in_sign": "yes", "PBEsol_on_a_finer_k-mesh": -0.36}, "r²SCAN+rVV10_effective_screening_length_A": -0.015}}, "polarised_upwards": {"outcome": "It stays polar, with 101% of the bulk's polarisation across its middle.", "between_the_outermost_cation_planes_A": 18.0, "barriers_at_the_bottom_and_top_eV": {"HSE06's edges on r²SCAN+rVV10's line-up": {"for_electrons": [1.13, 1.51], "for_holes": [2.92, 2.53]}, "r²SCAN+rVV10": {"for_electrons": [1.03, 1.42], "for_holes": [2.26, 1.87]}, "PBEsol": {"for_electrons": [0.74, 1.11], "for_holes": [1.99, 1.62]}, "LDA": {"for_electrons": [0.8, 1.18], "for_holes": [1.99, 1.61]}, "RPBE": {"for_electrons": [0.81, 1.2], "for_holes": [2.05, 1.66]}, "TASK": {"for_electrons": [1.71, 2.11], "for_holes": [2.6, 2.2]}, "PBEsol_on_a_finer_k-mesh": {"for_electrons": [0.73, 1.09], "for_holes": [2.0, 1.64]}}, "upward_field_in_the_film_MV_per_cm": {"r²SCAN+rVV10": 2.2, "PBEsol": 2.1, "LDA": 2.1, "RPBE": 2.1, "TASK": 2.2}, "r²SCAN+rVV10_in_the_middle": {"upward_polarisation_of_its_structure_at_no_field_uC_per_cm2": 115.8, "upward_displacement_field_uC_per_cm2": 116.8, "strain_across_the_film_percent": 0.0}, "r²SCAN+rVV10_cation_planes_from_the_bottom": {"height_A": [0.0, 2.59, 5.15, 7.71, 10.27, 12.83, 15.43, 18.0], "cations'_offset_above_their_layer's_anions_A": [0.57, 0.59, 0.58, 0.57, 0.57, 0.58, 0.6, 0.57], "that_offset_in_the_bulk_A": [0.57, 0.57, 0.57, 0.57, 0.57, 0.57, 0.57, 0.57], "states_at_the_Fermi_level_per_eV_and_cation": [0.051, 0.0037, 0.0006, 5.4e-05, 2.8e-05, 0.00027, 0.0027, 0.0094], "cations'_mean_Bader_charge_e": [2.27, 2.28, 2.28, 2.28, 2.28, 2.28, 2.28, 1.78]}, "r²SCAN+rVV10_interfaces": {"bottom": {"outermost_cations_to_the_electrode's_first_plane_A": 2.63, "that_plane's_buckling_A": 0.05, "outermost_non-metals'_heights_beyond_those_cations_A": {"N": [0.44, 0.51, 0.63, 0.69]}, "contacts_from_the_film_to_the_electrode": [{"pair": "N–Ta", "per_nm2": 10.7, "shortest_and_mean_A": [2.0, 2.09]}, {"pair": "Al–Ta", "per_nm2": 24.2, "shortest_and_mean_A": [3.1, 3.25]}, {"pair": "Y–Ta", "per_nm2": 8.1, "shortest_and_mean_A": [3.19, 3.23]}], "Bader_charge_of_the_electrode's_nearer_half_e_per_nm2": 3.49, "outermost_non-metals'_mean_Bader_charges_e": {"N": -2.11}, "search": "PET-MAD relaxed 192 structures, and DFT tried 2. In J/m² over the chosen one they had 0.00, 0.06 in r²SCAN+rVV10, roughly, and 0.00, 0.29 on PET-MAD."}, "top": {"outermost_cations_to_the_electrode's_first_plane_A": 2.61, "that_plane's_buckling_A": 0.27, "outermost_non-metals'_heights_beyond_those_cations_A": {"N": [-0.77, -0.77, -0.71, -0.04]}, "contacts_from_the_film_to_the_electrode": [{"pair": "Y–N", "per_nm2": 2.7, "shortest_and_mean_A": [2.14, 2.14]}, {"pair": "N–Ta", "per_nm2": 2.7, "shortest_and_mean_A": [2.51, 2.51]}, {"pair": "Al–Ta", "per_nm2": 24.2, "shortest_and_mean_A": [3.01, 3.16]}, {"pair": "Y–Ta", "per_nm2": 8.1, "shortest_and_mean_A": [3.43, 3.43]}], "Bader_charge_of_the_electrode's_nearer_half_e_per_nm2": 0.08, "outermost_non-metals'_mean_Bader_charges_e": {"N": -2.27}, "search": "PET-MAD relaxed 192 structures, and DFT tried 2. In J/m² over the chosen one they had 0.00, 0.03 in r²SCAN+rVV10, roughly, and 0.00, 0.05 on PET-MAD."}}, "r²SCAN+rVV10_structure": {"formula": "Y8N44Al24Ta16", "cell_A": [[6.498, 0.0, 0.0], [-3.441, 5.734, 0.0], [1.721, -1.111, 30.355]], "only_these_atoms_are_printed": "those from 0.7 Å inside the outermost cations' planes to 3.7 Å outside", "atoms_x_y_z_A": "Ta 3.20 3.95 -2.64; Ta 4.90 0.63 -2.64; N 0.01 2.00 -2.64; Ta -0.33 3.96 -2.63; Ta 1.57 0.74 -2.59; N 3.09 3.49 -0.69; N 4.66 1.04 -0.63; N -0.17 3.78 -0.51; N 1.66 0.97 -0.44; Al -0.23 5.69 -0.06; Al 1.46 2.80 -0.03; Al 4.73 2.79 0.00; Y 2.90 5.57 0.09; Y 1.80 1.06 17.69; Al 0.02 3.89 17.94; N 2.99 5.68 17.95; Al 4.90 1.06 18.18; Al 3.25 3.80 18.18; N 1.75 1.03 19.83; Ta 0.06 0.02 20.46; Ta -0.18 5.73 20.61; Ta 1.56 2.84 20.62; Ta 4.73 2.83 20.73"}}, "notes_on_the_results": {"doubts": ["In this stack, the bottom electrode's plane 2, counted from the film, rearranged, with atoms 1.0 Å (rms) from its crystal's sites.", "In this stack, the top electrode's plane 2, counted from the film, rearranged, with atoms 0.8 Å (rms) from its crystal's sites."]}, "run_times": ["r²SCAN+rVV10 relaxation of the film's bulk crystal in VASP (16 atoms): 2,706 s on 32 vCPUs (AMD EPYC).", "r²SCAN+rVV10, PBEsol, LDA, RPBE, TASK band edges of the film's bulk crystal in VASP (16 atoms): 97 s on 32 vCPUs (AMD EPYC).", "HSE06 band edges of the film's bulk crystal in VASP (16 atoms): 1,604 s on 32 vCPUs (AMD EPYC).", "r²SCAN+rVV10 Berry phases and PBEsol optical permittivity of the film's bulk crystal in VASP (16 atoms): 732 s on 32 vCPUs (AMD EPYC).", "r²SCAN+rVV10 relaxation of an electrode's bulk crystal in VASP (8 atoms): 528 s on 16 vCPUs (AMD EPYC).", "search for an interface's structure with the learned potential PET-MAD, 2 runs (60 atoms): 263 to 308 s each on 32 vCPUs (AMD EPYC).", "first relaxation of a capacitor with the learned potential PET-MAD, 4 runs (76 to 92 atoms): 16 to 27 s each on 8 vCPUs (AMD EPYC, Intel Xeon).", "r²SCAN+rVV10 relaxation of a capacitor in VASP, with steps from PET-MAD, 4 runs (76 to 92 atoms): 723 to 1,945 s each on 32 vCPUs (AMD EPYC, Intel Xeon).", "r²SCAN+rVV10 single point of a capacitor in VASP, with Bader charges by critic2 (92 atoms): 419 s on 32 vCPUs (AMD EPYC).", "PBEsol, LDA, RPBE single points of a capacitor in VASP (92 atoms): 588 s on 32 vCPUs (AMD EPYC).", "PBEsol single point of a capacitor in VASP (92 atoms): 516 s on 32 vCPUs (Intel Xeon).", "r²SCAN+rVV10 single point of a capacitor with spin in VASP (92 atoms): 918 s on 32 vCPUs (Intel Xeon).", "TASK single point of a capacitor in VASP (92 atoms): 440 s on 32 vCPUs (AMD EPYC).", "r²SCAN+rVV10 band edges and Berry phase of a crystal that repeats the film's middle in VASP (16 atoms): 173 s on 32 vCPUs (AMD EPYC)."]}